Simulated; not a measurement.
{"formula": "Rb2MnO3", "space_group": "Cmcm", "property": "lattice thermal conductivity", "of": {"temperature_K": 600}, "method": {"name": "the phonons' Boltzmann equation with three-phonon, four-phonon and isotope scattering but none by spins, and wave-like tunnelling between branches, on forces from r²SCAN+U", "program": "The DFT code, phono3py 4.13 and FourPhonon 1.3, with our own scripts for the force constants", "known_error": "In our tests near 300 K, some in PBEsol, crystals that were too anharmonic for this method or had imaginary modes came out at 0.3 to 4 times the measured value."}, "notes": ["The crystal is taken as perfectly ordered, and any mixing of its elements on one kind of site, as in a solid solution, would usually lower the conductivity, and greatly if their masses differ widely.", "The forces are those of the antiferromagnetic state that was calculated, at 0 K. Heat that the spins carry is left out, and so is their scattering of phonons. That scattering would lower the lattice's part, above all where the spins are disordered. In our test at 300 K, MnF₂, MnO and MnTe, and NiO and Fe₂O₃ with a U, came out at 0.7 to 1.4 times their measured conductivities, but Cr₂O₃ at 3.4 times.", "An element's sites are numbered in the order in which the structure lists them.", "Wavevectors q are in the reciprocal axes of the conventional cell.", "The remaining notes are on the crystal's structure and ground state.", "In our tests on oxides, the gap in r²SCAN with a U missed measured ones by 0.5 eV on average, and was about as often too wide as too narrow.", "r²SCAN+U can choose the wrong magnetic order, or give one to a crystal that really has none."], "caution": "Some of these results are doubtful; see the notes after them.", "structure": {"cell": {"a": 10.313, "b": 7.196, "c": 5.425}, "sites": [["Rb", "8g", 0.1621, 0.1481, 0.25], ["Mn", "4c", 0, 0.5642, 0.25], ["O", "4c", 0, 0.8085, 0.25], ["O", "8e", 0.3799, 0, 0]], "relaxed_in": "r²SCAN+U (U = 1.7 eV on Mn)", "starting_structure": "a calculated one from the Alexandria database"}, "values": {"conductivity_W_per_m_K": null}, "ground_state": {"method": "r²SCAN+U", "program": "dft", "energy_above_hull_meV_per_atom": 39, "magnetic_order": "antiferromagnetic"}, "notes_on_the_results": {"notes": ["The conductivity isn't settled, since at 600 K the calculated widths of its phonons are on average 11.7% of their frequencies, and we trust this perturbation theory only up to 8%. Without four-phonon scattering, whose calculated rates are unsure once they are so high, the mean width would be 6.4%. The fitted force constants give no imaginary phonon.", "The solution itself came to 1.24 W/(m K), as a mean over directions. That and the figures below may be far off, and count as no values. In our tests, crystals that were too anharmonic mostly came out at 0.4 to 0.9 times their measured conductivities, but CuI at 4 times. The force constants were fitted to the forces in 118 randomly displaced supercells, with Born charges found by perturbation theory with PBEsol+U, on the crystal as relaxed in that, with a U of 3.9 eV on Mn.", "By direction, the solution came to 0.70 W/(m K) along a, 0.69 along b and 2.33 along c.", "The heat capacity is 2.34 MJ/(m³ K). In displacements as large as classical thermal motion's, the cubic forces are 29% of the harmonic ones. The strongest bonds set that figure, which says little of a loosely held atom. Over all the modes, most of which carry little heat, the phonons' widths are on average 11.7% of their frequencies, and would be 6.4% without four-phonon scattering. Four-phonon collisions make 31% of the scattering of those that carry the heat.", "Half of the heat is carried by phonons below 264 cm⁻¹, and nine tenths below 517, in a spectrum that reaches 717. Half is carried by free paths of over 1.6 nm, in modes that hold 3.1% of the heat capacity. Half is carried by phonons that are faster than 3.3 km/s, and half by those that live longer than 0.35 ps. These medians follow whichever modes still carry the heat, so more scattering can raise them. Those figures are of the mean over directions. In the worst one, half of the heat is carried by modes that hold 0.40% of the heat capacity, and the carriers' velocities have a median component that way of 1.7 km/s, and their lifetimes a median of 1.3 ps. In the best, those are 2.7%, 4.2 km/s and 0.28 ps.", "By frequency, in steps of 100 cm⁻¹ from zero, the shares of the heat are 37, 7, 15, 12, 14 and 12%, with 2% above 600. By branch, counted from the lowest at each wavevector, the first 6 carry 7, 11, 11, 1, 1 and 1%, and the other 30 together 66%.", "These are the 8 modes with the largest shares of the heat on this mesh of 770 wavevectors, each with its number of equivalent wavevectors, its frequency, speed and lifetime, and their joint share: branch 3 at q = (0, 0, 1/11), ×2, 31 cm⁻¹, 4.9 km/s, 10 ps, 2.3%; branch 3 at q = (1/5, 0, 0), ×2, 30 cm⁻¹, 4.6 km/s, 7.3 ps, 1.9%; branch 2 at q = (1/5, 1/7, 1/11), ×8, 31 cm⁻¹, 2.7 km/s, 5.3 ps, 1.3%; branch 2 at q = (1/5, 0, 1/11), ×4, 27 cm⁻¹, 3.0 km/s, 7.6 ps, 1.3%; branch 30 at q = (0, 1/7, 1/11), ×4, 510 cm⁻¹, 23 km/s, 0.19 ps, 1.2%; branch 3 at q = (1/5, 1/7, 0), ×4, 39 cm⁻¹, 4.1 km/s, 3.6 ps, 1.2%; branch 28 at q = (1/5, 2/7, 1/11), ×8, 445 cm⁻¹, 13 km/s, 0.28 ps, 1.1%; branch 28 at q = (2/5, 1/7, 1/11), ×8, 444 cm⁻¹, 12 km/s, 0.29 ps, 1.1%. The modes nearest Γ also stand for the longer waves that the mesh misses, so their shares, and those of the lowest frequencies, depend on the mesh. The four-phonon rates are sampled at random, so the lifetime and share of a mode that is scattered mostly that way can be far off.", "It would be 39% higher without four-phonon scattering, the same with one isotope of each element, and 1% lower by relaxation times, which treat every collision as resisting the flow. Tunnelling between modes gives 30% of it, or 0.37 W/(m K), which is left out of the shares of the heat above. Our own correction for the longest sound waves, which phono3py's mesh samples poorly, gives 5% of the conductivity. In grains of 100 nm, whose walls scatter every phonon, it is 1.19 W/(m K), or 96% as much. That includes 0.37 W/(m K) of tunnelling, which was calculated again with the walls' scattering added to the modes' widths. Of the heat in those grains, tunnelling aside, half is carried below 265 cm⁻¹ and nine tenths below 519, and the lowest three branches carry 27%. With tunnelling, the conductivity within such a grain is 0.66 W/(m K) along a, 0.66 along b and 2.26 along c. Tunnelling isn't calculated again for the mean values without four-phonon scattering and with one isotope of each element, but is held at 0.37 W/(m K).", "By the fitted force constants, the lowest optical mode at Γ is 61 cm⁻¹, with 66% of its kinetic energy on Rb and 33% on O (26% on O1); and the lowest mode of the waves that double the cell, at the zone-boundary point q = (1, 0, 0), is 41 cm⁻¹, moving the atoms mostly along c, with 99% of its kinetic energy on Rb. A mode can be low because its atoms are heavy, so these shares needn't show which atom is held most loosely.", "At 600 K its phonons are strongly damped. Heat then also shifts their frequencies, which is left out, and can change the value by a third or more.", "A separate calculation of its harmonic spectrum, by frozen waves, found no imaginary mode at its own wavevectors."]}, "run_times": {"this_property": ["Drawing of randomly displaced supercells: 2 s on 4 vCPUs (AMD EPYC).", "r²SCAN+U single point, 122 runs (spin-polarised): from 7 s (36 atoms, 2×2×2 k-mesh) to 76 s (60 atoms, 12 k-points) on 16 vCPUs, summing to 65 min.", "PBEsol+U single point, 2 runs (12 atoms, spin-polarised): 21 s (75 k-points) and 48 s (192 k-points) on 4 vCPUs (Intel Xeon).", "PBEsol+U relaxation (12 atoms, 75 k-points, spin-polarised, 6 steps): 40 s on 4 vCPUs (Intel Xeon).", "PBEsol+U single point with band energies (12 atoms, 192 k-points, bands at 72 k-points, spin-polarised): 26 s on 16 vCPUs (Intel Xeon).", "PBEsol+U single point with band energies, 3 runs (12 atoms, 192 k-points, spin-polarised): from 44 s (bands at 10 k-points) to 65 s (bands at 40 k-points) on 4 vCPUs (Intel Xeon), summing to 2.6 min.", "PBEsol+U DFPT permittivity and Born charges with their ground state (12 atoms, 120 k-points, further k-points of its own for the field's response, spin-polarised): 62 s on 16 vCPUs (Intel Xeon).", "phono3py and FourPhonon, phonon Boltzmann transport with three-phonon scattering and randomly sampled four-phonon processes, after a fit of force constants to given forces (12 atoms, 770 three-phonon q-points): 5.1 min on 16 vCPUs (Intel Xeon).", "Together these used 19 vCPU-hours."]}}